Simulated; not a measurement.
{"material": "P6₃/mmc Cd(10-10) on I-4 Zr₃Te(100)", "family": "joints between two conductors", "design": {"substrate": "Zr3Te", "film": "Cd", "fit": 1}, "method": "One abrupt interface between two stoichiometric slabs in vacuum, at 0 K, with the film strained to the substrate. Indices are on the axes of each space group's standard setting. Each crystal was relaxed beforehand in r²SCAN+rVV10 in VASP. The learned potential PET-MAD ranked its faces and endings, and with D3 chose the arrangement, and but for magnetic metals and some other magnets set the film's thinning and inner displacements and each slab's far face, which DFT holds as they are. r²SCAN+rVV10 in our DFT code (PAW, 480 eV, dipole correction) relaxed up to 6 Å on each side of the interface, and the same atoms of each slab alone, for up to three pairs of endings. The values are those of the pair with the highest work of separation less the cost of its two cuts, which is the potential's less what the bare slabs gain in DFT.", "check_against_measurements": {"summary": "The works were compared with published values for 30 pairs. The 6 pairs of solid elements, whose values rest on estimated surface energies, were 0.27 J/m² off (root mean square), but the 24 of a metal on a carbide, nitride or boride, mostly measured as liquid drops and then raised by 28% (the median by which the solid metals' calculated surface energies exceed their liquids' measured surface tensions), were 1.3 J/m² too high on average, and their differences hardly beat predicting none (1.15 against 1.26 J/m²). The work functions of 41 faces, nearly all of elements, were 0.31 eV off, and 0.11 eV too low on average. Works between other compounds, and the distance, are unchecked. About a fifth of the library was added after this comparison: most of its magnets, ordered alloys and semimetals, every crystal of over 24 atoms, and those with Pr, Nd or a noble gas.", "properties": {"work of separation": {"bar": "missed, with an error in a change of 1.18 J/m², against a bar of 0.45 and 1.44 for predicting no change", "least_change_taken_as_resolved": "1.45 J/m²"}, "contact potential": {"bar": "missed, with an error in a change of 0.41 eV, against a bar of 0.30 and 0.82 for predicting no change", "least_change_taken_as_resolved": "0.45 eV"}}}, "warnings": ["Nothing tests how far the two crystals would react in time, or whether this interface could be grown. Other faces, endings or oxygen contents can give very different values."], "caution": "Some of these results are doubtful; see the notes after them.", "substrate": {"formula": "Zr3Te", "space_group": "I-4", "lattice_lengths_A": [11.365, 11.365, 5.649], "face": "(100)", "cells_in_the_ending": 1, "outer_planes_before_relaxing": "Zr, ZrTe at 0.7 Å, Zr at 0.9 Å, ZrTe at 1.6 Å", "on_the_relaxed_bare_face": "each element's outermost atom lies at a depth of 0.0 Å for Zr and 0.2 Å for Te", "bare_work_function_eV": 3.16}, "film": {"formula": "Cd", "space_group": "P6_3/mmc", "lattice_lengths_A": [2.981, 2.981, 5.549], "face": "(10-10)", "cells_in_the_ending": 1, "outer_planes_before_relaxing": "Cd, Cd at 0.9 Å, Cd at 2.6 Å", "note": "The lattice lengths are the unstrained crystal's, and the bare levels the strained film's.", "bare_work_function_eV": 4.1}, "fit": "4 cells of Cd(10-10) on 1 of Zr₃Te(100), with [0001] along [001], in 64.2 Å² and 88 atoms; the film is strained by +1.8% and −4.7% in the plane and +2.5% along its normal", "values": {"work_of_separation_J_per_m2": 2.03, "shortest_distance_across_A": 2.98, "contact_potential_eV": 0.94}, "standard_errors": {"contact_potential_eV": 0.04, "shortest_distance_across_A": 0.01}, "definitions": {"work_of_separation_J_per_m2": "The energy to part the interface into two relaxed slabs, with the film still strained.", "shortest_distance_across_A": "The shortest distance between an atom of the substrate and one of the film.", "contact_potential_eV": "The film's work function less the substrate's, on the bare faces that join.", "standard_errors": "Rough allowances for tied endings, a field in a slab, charge in r²SCAN's bands or a semimetal's gap on the k-mesh. They aren't statistical, and leave out the method's own error."}, "search": ["the learned potential PET-MAD, with D3's dispersion, relaxed 30 placings of 3 pairs of endings, and has a work of separation of 2.18 J/m² for this one", "Zr₃Te ends, before relaxing and in one cell of its face, in Zr, ZrTe at 0.7 Å, Zr at 0.9 Å, ZrTe at 1.6 Å", "Cd ends, before relaxing and in one cell of its face, in Cd, Cd at 0.9 Å, Cd at 2.6 Å"], "other_endings": ["in the same DFT with Zr₃Te ending in Zr₂, ZrTe at 0.9 Å, ZrTe at 1.5 Å, Zr₂ at 2.2 Å, which ranks 0.01 J/m² behind: contact potential +0.85 eV and work of separation 2.03 J/m², with a bare work function of 3.25 eV for Zr₃Te and Cd–Te nearest across (its joined cell's furthest atom, of Cd, moved 2.38 Å; less sure, for a rearranged joined cell and a slab that may have changed form)", "in the same DFT with Zr₃Te ending in ZrTe, Zr at 0.8 Å, Zr₂ at 1.4 Å, ZrTe at 2.1 Å, which ranks 0.21 J/m² behind: contact potential +0.45 eV and work of separation 1.84 J/m², with a bare work function of 3.65 eV for Zr₃Te and Cd–Zr nearest across (its joined cell's furthest atom, of Cd, moved 1.98 Å; less sure, for a rearranged joined cell)", "another pair of endings ties with the first, in this ranking or in the potential's alone, so its values could have come first"], "bonding": "shortest distance across 2.98 Å (Cd–Zr, the film's atom first); contacts within 1.17 times their covalent radii and 0.7 Å of both atoms' shortest: Cd–Zr 31.2 per nm² at 2.98–3.59 Å, Cd–Te 3.1 per nm² at 3.02–3.18 Å", "structure": {"cell_A": [[5.649, 0.0, 0.0], [0.0, 11.365, 0.0], [0.0, 0.0, 43.2]], "symbols": "Zr Zr Te Zr Zr Te Zr Zr Zr Zr Te Zr Zr Te Zr Zr Zr Zr Te Zr Zr Te Zr Zr Zr Zr Te Zr Zr Te Zr Zr Zr Zr Te Zr Zr Te Zr Zr Zr Zr Te Zr Zr Te Zr Zr Cd Cd Cd Cd Cd Cd Cd Cd Cd Cd Cd Cd Cd Cd Cd Cd Cd Cd Cd Cd Cd Cd Cd Cd Cd Cd Cd Cd Cd Cd Cd Cd Cd Cd Cd Cd Cd Cd Cd Cd", "substrate_atoms": 48, "positions_from_the_learned_potential_A": [[2.99, 10.37, 7.19], [5.63, 1.15, 7.41], [1.53, 7.87, 7.28], [4.37, 7.28, 7.85], [4.48, 4.07, 8.45], [1.68, 3.41, 8.2], [5.56, 10.13, 8.9], [3.01, 0.9, 9.22], [1.31, 5.98, 9.56], [2.88, 8.88, 10.01], [4.13, 6.1, 10.42], [5.64, 2.11, 10.42], [2.78, 3.61, 11.21], [1.29, 10.96, 11.29], [0.07, 8.17, 11.57], [4.12, 11.12, 12.1], [0.22, 4.75, 12.5], [2.61, 6.85, 12.73], [4.37, 2.4, 13.3], [1.54, 1.61, 13.45], [1.54, 9.76, 13.88], [4.37, 8.96, 14.03], [2.61, 4.51, 14.6], [0.22, 6.62, 14.84], [4.11, 0.22, 15.27], [0.07, 3.21, 15.78], [1.28, 0.37, 16.07], [2.75, 7.8, 16.14], [5.57, 9.25, 16.88], [4.11, 5.32, 16.94], [2.9, 2.47, 17.23], [1.29, 5.47, 17.74], [3.05, 10.45, 18.14], [5.48, 1.23, 18.4], [1.56, 8.08, 18.95], [4.38, 7.31, 19.1], [4.47, 4.13, 19.59], [1.65, 3.34, 19.78], [5.43, 10.18, 20.21], [3.07, 0.93, 20.45], [1.22, 5.93, 20.99], [2.82, 8.87, 21.47], [4.06, 6.18, 21.75], [0.02, 2.08, 21.77], [3.09, 3.52, 22.54], [1.24, 10.97, 22.54], [5.52, 8.42, 22.91], [4.06, 11.29, 23.22], [4.38, 4.99, 36.01], [1.56, 3.57, 35.54], [4.39, 3.57, 33.31], [1.57, 2.16, 32.67], [4.4, 5.0, 30.72], [1.57, 3.58, 29.87], [4.4, 3.37, 28.07], [1.63, 2.31, 27.32], [3.33, 4.5, 25.54], [0.24, 4.27, 23.79], [4.38, 7.83, 36.01], [1.56, 6.41, 35.54], [4.39, 6.41, 33.31], [1.57, 5.0, 32.67], [4.4, 7.84, 30.72], [1.57, 6.42, 29.87], [3.88, 6.23, 28.07], [0.97, 5.17, 27.13], [4.97, 6.99, 25.5], [1.92, 6.45, 24.02], [4.38, 10.67, 36.01], [1.56, 9.25, 35.54], [4.39, 9.25, 33.31], [1.57, 7.84, 32.67], [4.4, 10.68, 30.72], [1.57, 9.26, 29.87], [4.35, 9.08, 28.09], [1.57, 8.13, 27.16], [5.56, 10.13, 25.59], [2.93, 8.91, 24.63], [4.38, 2.15, 36.01], [1.56, 0.73, 35.54], [4.39, 0.73, 33.31], [1.57, 10.68, 32.67], [4.4, 2.15, 30.72], [1.57, 0.74, 29.87], [4.96, 0.52, 28.01], [2.58, 11.04, 26.52], [4.64, 1.97, 25.3], [1.77, 1.79, 24.56]], "relaxed_positions_A": [[2.99, 10.37, 7.19], [5.63, 1.15, 7.41], [1.53, 7.87, 7.28], [4.37, 7.28, 7.85], [4.48, 4.07, 8.45], [1.68, 3.41, 8.2], [5.56, 10.13, 8.9], [3.01, 0.9, 9.22], [1.31, 5.98, 9.56], [2.88, 8.88, 10.01], [4.13, 6.1, 10.42], [5.64, 2.11, 10.42], [2.78, 3.61, 11.21], [1.29, 10.96, 11.29], [0.07, 8.17, 11.57], [4.12, 11.12, 12.1], [0.22, 4.75, 12.5], [2.61, 6.85, 12.73], [4.37, 2.4, 13.3], [1.54, 1.61, 13.45], [1.54, 9.76, 13.88], [4.37, 8.96, 14.03], [2.61, 4.51, 14.6], [0.22, 6.62, 14.84], [4.11, 0.22, 15.27], [0.07, 3.21, 15.78], [1.28, 0.37, 16.07], [2.75, 7.8, 16.14], [5.57, 9.25, 16.88], [4.11, 5.32, 16.94], [2.9, 2.47, 17.23], [1.29, 5.47, 17.74], [3.03, 10.43, 18.15], [5.45, 1.21, 18.39], [1.54, 8.06, 18.98], [4.36, 7.29, 19.12], [4.39, 4.11, 19.58], [1.58, 3.32, 19.75], [5.42, 10.21, 20.23], [3.06, 0.95, 20.45], [1.22, 5.87, 21.04], [2.86, 8.92, 21.42], [4.06, 6.17, 21.77], [-0.01, 2.1, 21.79], [3.03, 3.52, 22.52], [1.25, 10.98, 22.55], [5.54, 8.4, 22.91], [4.09, 11.27, 23.25], [4.35, 5.06, 36.07], [1.53, 3.64, 35.6], [4.37, 3.64, 33.37], [1.55, 2.22, 32.72], [4.37, 5.07, 30.78], [1.54, 3.65, 29.92], [4.39, 3.42, 28.12], [1.61, 2.29, 27.39], [3.31, 4.43, 25.58], [0.19, 4.23, 23.88], [4.35, 7.9, 36.07], [1.53, 6.48, 35.6], [4.37, 6.48, 33.37], [1.55, 5.07, 32.72], [4.37, 7.91, 30.78], [1.54, 6.49, 29.92], [3.88, 6.28, 28.13], [1.02, 5.2, 27.24], [4.95, 6.97, 25.56], [1.89, 6.41, 24.09], [4.35, 10.74, 36.07], [1.53, 9.32, 35.6], [4.37, 9.32, 33.37], [1.55, 7.91, 32.72], [4.37, 10.75, 30.78], [1.54, 9.33, 29.92], [4.36, 9.12, 28.17], [1.59, 8.17, 27.22], [5.54, 10.12, 25.67], [2.93, 8.88, 24.6], [4.35, 2.21, 36.07], [1.53, 0.8, 35.6], [4.37, 0.8, 33.37], [1.55, 10.75, 32.72], [4.37, 2.22, 30.78], [1.54, 0.8, 29.92], [4.89, 0.57, 28.12], [2.62, 11.04, 26.51], [4.68, 1.89, 25.39], [1.79, 1.76, 24.6]], "largest_force_eV_per_A": 0.046}, "notes_on_the_results": {"warnings": ["The joined cell has rearranged, moving an atom of Cd in Cd by 1.7 Å, and another search could end elsewhere.", "In the joined cell, through much of the slab of Cd, some distances between neighbours have changed by about 0.5 Å beyond any strain, so it may no longer have the structure that is named."]}, "run_times": ["structure search with the learned potential PET-MAD and D3 (88 atoms): 177 s on 16 vCPUs (AMD EPYC).", "r²SCAN+rVV10 relaxation of a slab in our DFT code, 7 runs (40 to 88 atoms): 94 to 694 s each on 16 vCPUs (AMD EPYC, Intel Xeon).", "r²SCAN+rVV10 single point of a slab in our DFT code, 7 runs (40 to 88 atoms): 45 to 642 s each on 16 vCPUs (Intel Xeon)."]}